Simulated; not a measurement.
{"formula": "CoIrGe", "space_group": "Pnma", "property": "band gap", "method": {"name": "HSE06, without phonons or spin–orbit coupling", "program": "dft", "known_error": "In our tests HSE06 closed several narrow gaps, of up to 0.3 eV, and an optical one of 0.75 eV. A zero can also be false where the real crystal has a lower symmetry."}, "notes": ["The remaining notes are on the crystal's structure and ground state.", "r²SCAN puts the magnetic metals Cr, Fe and Co too low in energy beside many of their compounds, so one that has been made can seem unstable, most of all where that element is among its competing phases.", "r²SCAN can give a metal moments that are too large, or that the real one lacks, and can choose the wrong order."], "caution": "The crystal's structure or ground state is in some doubt; see the notes after the results.", "structure": {"cell": {"a": 5.148, "b": 3.987, "c": 7.68}, "sites": [["Co", "4c", 0.0352, 0.25, 0.2268], ["Ir", "4c", 0.1865, 0.25, 0.5589], ["Ge", "4c", 0.1877, 0.25, 0.8876]], "relaxed_in": "r²SCAN", "starting_structure": "a calculated one from the Alexandria database"}, "values": {"band_gap_eV": 0.0}, "ground_state": {"method": "r²SCAN", "program": "dft", "energy_above_hull_meV_per_atom": 119, "band_gap_eV": 0.0, "band_gap_with_spin_orbit_eV": 0.0, "magnetic_order": "ferromagnetic", "kind_of_order_is_decided_in_this_method": false}, "notes_on_the_results": {"notes": ["Neither spin has a gap at the Fermi level in HSE06.", "The remaining notes are on the crystal's structure and ground state.", "The magnetic order is undecided, since the lowest states are too close to rank with confidence."]}, "run_times": {"this_property": ["HSE06 single point with band energies (12 atoms, 108 k-points, bands at 12 k-points, spin-polarised): 3.0 min on 16 vCPUs (Intel Xeon).", "HSE06 single point (12 atoms, 108 k-points, spin-polarised): 94 s on 16 vCPUs (Intel Xeon).", "Together these used 73 vCPU-minutes."]}}